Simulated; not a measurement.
{"formula": "NaSi3BO8", "space_group": "P-1", "property": "relaxed structure and ground state", "method": {"name": "RPBE", "program": "dft", "in_general": "The crystal is relaxed with density functional theory in a plane-wave PAW code, using RPBE, a GGA functional, with spin. DFT starts from a learned potential's guess (PET-MAD or PET-OMat) where that lies near the starting structure, and from the starting structure too where the guess goes far. A few collinear magnetic orders are tried wherever a moment survives, and the relaxation keeps the starting symmetry unless such an order lowers it. All this is at 0 K, for perfectly ordered crystals, without zero-point energy, spin–orbit coupling, a Hubbard U or long-range dispersion forces."}, "values": {"volume_Å3_per_atom": 12.28, "density_g_per_cm3": 2.56, "formation_energy_eV_per_atom": -2.482, "band_gap_eV": 5.1, "least_direct_gap_eV": 5.19, "magnetic_order": "none"}, "structure": {"cell": {"a": 6.95, "b": 7.392, "c": 7.62, "alpha": 114.46, "beta": 101.19, "gamma": 106.46}, "sites": [["Na", "2i", 0.1327, 0.2637, 0.2535], ["Si", "2i", 0.2104, 0.8188, 0.1996], ["Si", "2i", 0.3265, 0.8142, 0.604], ["Si", "2i", 0.3575, 0.5634, 0.8301], ["B", "2i", 0.2245, 0.182, 0.8482], ["O", "2i", 0.0065, 0.146, 0.8674], ["O", "2i", 0.2166, 0.7135, 0.3528], ["O", "2i", 0.2153, 0.957, 0.7356], ["O", "2i", 0.2353, 0.6625, 0.987], ["O", "2i", 0.2746, 0.3018, 0.7393], ["O", "2i", 0.2797, 0.5914, 0.624], ["O", "2i", 0.3816, 0.3015, 0.065], ["O", "2i", 0.4117, 0.0608, 0.3228]], "relaxed_in": "RPBE", "starting_structure": "a measured one from the Crystallography Open Database", "before_relaxation": {"space_group": "P-1", "cell": {"a": 6.808, "b": 7.206, "c": 7.439, "alpha": 115.3, "beta": 100.71, "gamma": 106.94}, "sites": [["Na", "2i", 0.133, 0.2657, 0.2507], ["Si", "2i", 0.2097, 0.8155, 0.1962], ["Si", "2i", 0.3203, 0.8046, 0.601], ["Si", "2i", 0.3544, 0.5492, 0.8202], ["B", "2i", 0.2215, 0.1737, 0.8505], ["O", "2i", 0.0037, 0.144, 0.8714], ["O", "2i", 0.206, 0.7088, 0.3492], ["O", "2i", 0.2116, 0.9438, 0.746], ["O", "2i", 0.2336, 0.651, 0.9812], ["O", "2i", 0.2733, 0.2833, 0.7303], ["O", "2i", 0.2757, 0.5744, 0.6118], ["O", "2i", 0.3829, 0.309, 0.0718], ["O", "2i", 0.4171, 0.0601, 0.3241]]}}, "measured": ["Measured at an unlisted temperature: a = 6.808 Å, b = 7.206 Å, c = 7.439 Å, α = 115.30°, β = 100.71° and γ = 106.94° (Fleet, American Mineralogist 77, 76, 1992; COD 9001401). The relaxed volume is 8.4% larger. In the measured cell, the relaxed fractional coordinates put every atom within 0.15 Å of its measured place."], "notes_on_the_results": {"notes": ["Relaxed NaSi₃BO₈: space group P-1, 26 atoms in the primitive cell, 12.28 Å³ per atom, 2.56 g/cm³", "Neighbours: Na has 8 O at 2.48 to 3.16 Å [2 more O at 3.49 to 3.51 Å]. Si1, Si2 and Si3 have 4 O at 1.61 to 1.67 Å [SiO₄ tetrahedron, angles 103 to 115°]. B has 4 O (1 at 1.46, 2 at 1.50 and 1 at 1.51 Å). O1 has 1 B at 1.51 Å, 1 Si at 1.62 Å (B–O–Si 143°) and 2 Na at 2.57 and 2.58 Å. O2, O4 and O8 have 2 Si at 1.63 to 1.65 Å (135 to 158° apart) and 1 Na at 2.86 to 3.16 Å. O3 and O7 have 1 B at 1.50 Å, 1 Si at 1.61 to 1.64 Å (B–O–Si 134 to 144°) and 1 Na at 2.48 to 2.54 Å. O5 has 1 B at 1.46 Å and 1 Si at 1.63 Å (B–O–Si 128°). O6 has 2 Si at 1.66 and 1.67 Å (130° apart) and 1 Na at 2.59 Å. The shortest Si–Si distance is 3.03 Å, Na–B 3.12 Å, Na–Si 3.35 Å and Na–Na 3.77 Å.", "Formation energy: −2.482 eV per atom, from bcc Na (space group Im-3m), Si (space group Fd-3m), α-rhombohedral B (space group R-3m) and O₂ molecules.", "Magnetism: no moments survive from a start with parallel spins.", "Band gap (RPBE): 5.10 eV, indirect, from the zone-boundary point k = (0.5, −0.5, 0) to Γ. The least direct gap is 5.19 eV, at Γ. Here k is in the reciprocal axes of the conventional cell."]}, "run_times": {"this_calculation": ["The learned potential PET-MAD, first guess at the structure, which DFT may not use (26 atoms): 19 s on 4 vCPUs (Intel Xeon).", "RPBE single point, 2 runs (26 atoms): 10 s (36 k-points, spin-polarised) and 13 s (150 k-points) on 16 vCPUs (Intel Xeon).", "RPBE relaxation (26 atoms, 36 k-points, 7 steps): 10 s on 16 vCPUs (AMD EPYC).", "RPBE single point with band energies, 2 runs (26 atoms, 36 k-points): 5 s (bands at 29 k-points) and 13 s (bands at 125 k-points) on 16 vCPUs.", "Together these used 15 vCPU-minutes."]}}